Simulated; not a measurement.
{"reaction": "Si(NHEt)(NMe2)3 → Si(NMe2)3 + NHEt", "what": "Loss of NHEt from tris(dimethylamino)(ethylamino)silane as a radical, in the gas", "ligands": {"NHEt": "ethylamido", "NMe2": "dimethylamido"}, "about": "Each species is calculated as one uncharged molecule in vacuum, in its lowest form found, whatever its form in a real solid, liquid or vapour. Molecules are chosen to fill series, and some have never been made.", "series": ["Loss of NHEt from M(NHEt)(NMe2)3 as a radical, in the gas", "Loss of X from Si(NMe2)3X as a radical, in the gas", "Loss of NHEt from Si(NHEt)Z3 as a radical, in the gas"], "method": {"program": "The DFT code, in Gaussian basis sets, with all electrons and scalar relativity (X2C).", "structures": "Shapes, conformers and spins were searched with the learned potential OrbMol-v2. The lowest few of each spin were then relaxed in PBE0-D3(BJ), which also gave the harmonic vibrations. That used x2c-TZVPPall on C and H, and the energies' basis on other atoms.", "energies": "Single points on those structures, each with a search for lower electronic states, in x2c-TZVPPall (quadruple zeta from K on) with added diffuse functions, and with no counterpoise correction. Open shells are unrestricted, and so is a singlet where that lowers it. Each species has the spin that is lowest in ωB97M-V, which is the main method. ωB97M(2) is a double hybrid.", "CCSD(T)": "On restricted Hartree–Fock orbitals, in x2c-TZVPPall, plus MP2's change on going to x2c-QZVPPall with added diffuse functions. Hf to Hg instead have cc-pwCVTZ-PP and cc-pwCVQZ-PP, with core potentials. The valence is correlated, with any shells just under it, and the rest is frozen. It isn't extrapolated to a complete basis.", "thermal_terms": "An ideal gas at 1 bar, of rigid rotors with PBE0-D3(BJ)'s unscaled harmonic vibrations. The entropy of modes under about 100 cm⁻¹ is damped by Grimme's formula. Only one conformer counts, so entropies and free energies of floppy molecules are rough. All the methods share these terms, and the spin–orbit shift.", "charges_and_bond_orders": "Intrinsic charges and spin populations come from the DFT code's own form of intrinsic atomic orbitals, and bond orders are Wiberg–Mayer indices in similar orbitals.", "spin_orbit_coupling": "Only degenerate radicals' first-order lowering is counted, from their PBE0 orbitals, or for a free atom from the DFT code's built-in PBE atom."}, "check_against_measurements": "This reaction counts as unchecked, as the check had too few cases like it. On 36 measured main-group bond enthalpies (nearly all to H, halogens or alkyls, and none of them to Ga or In), ωB97M-V is off by a mean of 10 kJ/mol (3.1%), and passes the marks that were set beforehand.", "check_of_the_search": "Of 139 random reactions that were searched again, with 2.5 times the effort and other random starts, 0 of 263 species and 2 of 32 saddles came out over 4 kJ/mol lower. The largest fall in a barrier was 41 kJ/mol (13%). The reaction enthalpies moved by a mean of 0.1 kJ/mol (0.04%). That leaves out 1 whose repeat hadn't ended.", "products_less_reactants": {"enthalpy_at_298_K_kJ_per_mol": {"ωB97M-V": 447.3, "PBE0-D3(BJ)": 416.5, "r²SCAN-D4": 400.7, "ωB97M(2)": 444.6, "CCSD(T)": 441.0}, "agreement": "The 5 values agree on its sign. They span 47 kJ/mol, or 10% of ωB97M-V's.", "its_parts_kJ_per_mol": {"ωB97M-V electronic energy": 462.9, "spin–orbit shift": 0.0, "PBE0-D3(BJ) zero-point energy": -19.4, "heating to 298 K": 3.8}, "PBE0-D3(BJ)_entropy_at_298_K_J_per_mol_K": 213, "ωB97M-V_Gibbs_energy_at_1_bar_kJ_per_mol": {"298 K": 384, "500 K": 340, "700 K": 297}, "D3(BJ)_dispersion's_part_of_PBE0's_value_kJ_per_mol": 23.6}, "the_broken_bond_in_PBE0-D3(BJ)": {"ligand": "NHEt", "distances_Å": {"Si–N": 1.716}, "bond_order": 0.83, "relaxed_force_constant_N_per_m": 409, "ligand's_intrinsic_charge_e": -0.36, "ligand's_Bader_charge_e": -0.78, "electronic_energy_to_part_the_unrelaxed_fragments_kJ_per_mol": 448, "their_relaxation_afterwards_kJ_per_mol": {"the rest": -6, "the ligand": -10}}, "ceilings_on_the_rate": {"method": "A rough ceiling, as no path was searched: the equilibrium constant, times the rate at which the two products would rejoin if every collision of hard spheres 5 Å across did so, and at most kT/h. A barrier to rejoining, a change of spin or the need to line up makes the real rate lower, perhaps by powers of ten. It's the forward rate alone, in the high-pressure limit, so a small molecule at a reactor's pressure can be far slower, and a surface far faster. The rates aren't checked against measurements, and an error of 10 kJ/mol changes one 8-fold at 300 °C. The methods share their entropies, whose error can be tenfold too, and isn't in the spread.", "200 °C": {"log10_of_the_rate_per_s": {"ωB97M-V": -28.4, "PBE0-D3(BJ)": -25.0, "r²SCAN-D4": -23.2, "ωB97M(2)": -28.1, "CCSD(T)": -27.7}, "spread_across_methods_in_powers_of_ten": 5.1, "in_ωB97M-V": {"set_by": "the products' parting", "ΔH_kJ_per_mol": 446, "log10_of_the_prefactor_of_exp(−ΔH/RT)_per_s": 20.9}}, "300 °C": {"log10_of_the_rate_per_s": {"ωB97M-V": -19.8, "PBE0-D3(BJ)": -17.0, "r²SCAN-D4": -15.5, "ωB97M(2)": -19.5, "CCSD(T)": -19.2}, "spread_across_methods_in_powers_of_ten": 4.3, "in_ωB97M-V": {"set_by": "the products' parting", "ΔH_kJ_per_mol": 446, "log10_of_the_prefactor_of_exp(−ΔH/RT)_per_s": 20.8}}, "400 °C": {"log10_of_the_rate_per_s": {"ωB97M-V": -13.8, "PBE0-D3(BJ)": -11.4, "r²SCAN-D4": -10.1, "ωB97M(2)": -13.6, "CCSD(T)": -13.3}, "spread_across_methods_in_powers_of_ten": 3.6, "in_ωB97M-V": {"set_by": "the products' parting", "ΔH_kJ_per_mol": 445, "log10_of_the_prefactor_of_exp(−ΔH/RT)_per_s": 20.7}}}, "species": [{"species": "Si(NHEt)(NMe2)3", "name": "tris(dimethylamino)(ethylamino)silane", "formula": "C8H24N4Si", "spin": "singlet", "starts_relaxed": {"by the learned potential": 40, "by DFT, until clearly higher": 2}, "in_PBE0-D3(BJ)": {"bonds_to_the_centre": [{"ligand": "NHEt", "count": 1, "distances_Å": {"Si–N": 1.716}, "bond_order": 0.83, "relaxed_force_constant_N_per_m": 409, "ligand's_intrinsic_charge_e": -0.36}, {"ligand": "NMe2", "count": 3, "distances_Å": {"Si–N": 1.72}, "bond_order": 0.81, "relaxed_force_constant_N_per_m": 415, "ligand's_intrinsic_charge_e": -0.38}], "angles_degrees": {"N–Si–N": [104, 105, 111, 112, 113]}, "centre's_charge_e": {"intrinsic": 1.49, "Bader": 3.16}, "dipole_moment_D": 0.36, "highest_filled_level_eV": -5.85, "orbital_gap_eV": 5.6, "zero_point_energy_kJ_per_mol": 873.6, "entropy_at_298_K_J_per_mol_K": 573, "strongest_harmonic_infrared_bands_[cm⁻¹,km/mol]": [[1024, 395], [1330, 207], [2967, 199], [2974, 429], [3007, 307]], "atoms_Å": "Si 0.000 0.000 0.000; C 1.456 -3.291 -0.333; C 1.991 -1.890 -0.588; N 0.996 -0.940 -1.035; H 1.021 -3.714 -1.242; H 0.676 -3.271 0.431; H 2.251 -3.962 0.003; H 2.437 -1.500 0.330; H 2.806 -1.938 -1.319; H 0.695 -1.086 -1.985; C 1.107 -0.390 2.526; N 0.848 0.488 1.415; C 1.611 1.707 1.466; H 0.837 0.084 3.479; H 2.169 -0.669 2.595; H 0.525 -1.308 2.431; H 2.695 1.525 1.411; H 1.339 2.363 0.639; H 1.419 2.250 2.401; C -2.107 -0.503 1.763; N -1.358 -0.877 0.592; C -2.047 -1.840 -0.226; H -1.573 0.262 2.327; H -2.267 -1.365 2.425; H -3.101 -0.104 1.510; H -1.429 -2.132 -1.075; H -2.999 -1.450 -0.617; H -2.278 -2.749 0.345; C -1.703 2.048 -0.722; N -0.483 1.328 -0.979; C 0.388 2.013 -1.899; H -1.522 3.021 -0.241; H -2.246 2.243 -1.656; H -2.359 1.470 -0.072; H 0.657 3.020 -1.544; H 1.308 1.448 -2.042; H -0.094 2.139 -2.878"}}, {"species": "Si(NMe2)3", "name": "tris(dimethylamido)silicon", "formula": "C6H18N3Si", "spin": "doublet", "⟨S²⟩_in_ωB97M-V": 0.752, "starts_relaxed": {"by the learned potential": 32, "by DFT, until clearly higher": 1}, "in_PBE0-D3(BJ)": {"bonds_to_the_centre": [{"ligand": "NMe2", "count": 3, "distances_Å": {"Si–N": 1.728}, "bond_order": 0.89, "relaxed_force_constant_N_per_m": 370, "ligand's_intrinsic_charge_e": -0.33}], "angles_degrees": {"N–Si–N": [108, 110]}, "centre's_charge_e": {"intrinsic": 1.02, "Bader": 2.32}, "centre's_intrinsic_spin_population": 0.68, "dipole_moment_D": 0.96, "highest_filled_level_eV": -4.45, "orbital_gap_eV": 3.3, "zero_point_energy_kJ_per_mol": 650.1, "entropy_at_298_K_J_per_mol_K": 510, "strongest_harmonic_infrared_bands_[cm⁻¹,km/mol]": [[1016, 439], [1243, 182], [1325, 171], [2982, 630], [3016, 274]], "atoms_Å": "Si 0.000 0.000 0.000; C -2.294 -1.256 -1.024; N -1.234 -1.208 -0.052; C -1.082 -2.426 0.703; H -3.261 -1.434 -0.537; H -2.355 -0.309 -1.560; H -2.146 -2.060 -1.758; H -0.238 -2.343 1.391; H -0.901 -3.293 0.054; H -1.980 -2.638 1.297; C 0.064 0.941 -2.590; N -0.280 1.191 -1.214; C -0.769 2.521 -0.964; H -0.813 1.019 -3.247; H 0.477 -0.064 -2.700; H 0.816 1.653 -2.955; H -0.973 2.652 0.098; H -1.700 2.715 -1.516; H -0.042 3.284 -1.272; C 1.098 1.516 2.009; N -0.021 0.727 1.562; C -1.047 0.552 2.556; H 1.855 1.578 1.225; H 1.572 1.080 2.899; H 0.791 2.539 2.265; H -0.662 0.051 3.454; H -1.862 -0.047 2.151; H -1.459 1.520 2.874"}}, {"species": "NHEt", "name": "ethylaminyl radical", "formula": "C2H6N", "smiles": "CC[NH]", "spin": "doublet", "⟨S²⟩_in_ωB97M-V": 0.754}], "run_times": ["search over shapes, conformers and spins, with the learned potential OrbMol-v2, 3 runs (9 to 37 atoms): 15 to 251 s each on 4 vCPUs (AMD EPYC, Intel Xeon).", "PBE0-D3(BJ) relaxations and vibrations, in the DFT code, 2 runs (28 to 37 atoms): 95 to 282 s each on 16 vCPUs (AMD EPYC).", "single points in four functionals, with PBE0's charges and bond orders, in the DFT code, 2 runs (28 to 37 atoms): 55 to 218 s each on 16 vCPUs (AMD EPYC).", "PBE0-D3(BJ) relaxations and vibrations, in the DFT code (9 atoms): 27 s on 4 vCPUs (AMD EPYC).", "single points in four functionals, with PBE0's charges and bond orders, in the DFT code (9 atoms): 35 s on 4 vCPUs (AMD EPYC).", "CCSD(T) in a triple-zeta basis, and MP2 in a quadruple-zeta one, in the DFT code, 2 runs (28 to 37 atoms): 60 to 63 s each on one H200.", "CCSD(T) in a triple-zeta basis, and MP2 in a quadruple-zeta one, in the DFT code (9 atoms): 43 s on 8 vCPUs (AMD EPYC).", "PBE0-D3(BJ) single points of the two unrelaxed fragments, in the DFT code (28 atoms): 10 s on 8 vCPUs (AMD EPYC)."]}